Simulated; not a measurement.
{"formula": "BaMo2(P2O7)2", "space_group": "C2/c", "property": "surface energy and band edges", "of": {"face": "(0 1 0)", "termination": "2 O (out of 6 O), with half a plane of Ba at 0.77 Å, 2 P at 1.39 Å, 4 O (out of 6 O) at 1.56 Å and 2 O at 2.39 Å beneath it as cut"}, "method": {"name": "r²SCAN+U (U = 2.7 eV on Mo) on a slab, with HSE06 for the band edges that are marked so", "program": "dft", "known_error": "Magnets with a gap are untested, and on ten faces of other crystals ionisation energies were on average 0.8 eV too low in r²SCAN and 0.4 eV off in HSE06, and up to 1.7 and 1.1 too low. No slab in those tests had a U."}, "notes": ["The slab was started in the crystal's magnetic order, and no other was tried at the face.", "The band edges are the crystal's own, and leave out the face's states in the gap.", "The moments are sizes, for each element's outermost atoms, however deep those lie. Each is within a sphere whose radius is about 0.4 of its atom's shortest bond, so a change in that bond at the face changes the value by that alone.", "The cut isn't flat, but goes round some atoms.", "The cut breaks 9.6 Ba–O (2.80 to 3.12 Å) and 3.8 Mo–O (2.11 Å) bonds per nm², besides 1.9 Ba–O (3.36 Å) contacts, for the two new faces together.", "With a U, the d or f electrons at a face may have several states, and no other was sought.", "The slab is bare and stoichiometric. A learned potential (PET-OMat) chose its cut and starting positions, from which r²SCAN+U relaxed it, with its middle held. A reconstruction may have been missed.", "The remaining notes are on the crystal's structure and ground state.", "The gap in r²SCAN+U may be too narrow, but a U on Mo or W can also open a gap in a crystal that is really a metal.", "r²SCAN+U can choose the wrong magnetic order, or give one to a crystal that really has none."], "caution": "Some of these results are doubtful; see the notes after them.", "structure": {"cell": {"a": 10.884, "b": 10.68, "c": 9.871, "beta": 103.68}, "sites": [["Ba", "4c", 0.25, 0.25, 0], ["Mo", "4a", 0, 0, 0], ["Mo", "4e", 0, 0.4507, 0.25], ["P", "8f", 0.055, 0.3086, 0.5588], ["P", "8f", 0.2239, 0.0454, 0.301], ["O", "8f", 0.0154, 0.1783, 0.5937], ["O", "8f", 0.0379, 0.402, 0.9018], ["O", "8f", 0.0632, 0.3193, 0.4093], ["O", "8f", 0.1342, 0.0859, 0.1659], ["O", "8f", 0.1622, 0.0131, 0.4182], ["O", "8f", 0.1851, 0.4405, 0.2125], ["O", "8f", 0.1917, 0.3291, 0.6609]], "relaxed_in": "r²SCAN+U (U = 2.7 eV on Mo)", "starting_structure": "a measured one from the Crystallography Open Database", "slab": {"atoms": 126, "thickness_A": 16.0, "surface_cell": {"a": 9.87, "b": 10.88, "gamma": 76.3}}}, "values": {"surface_energy_J_per_m2": 0.79, "ionisation_energy_eV": 5.38, "electron_affinity_eV": 1.13, "ionisation_energy_hse06_eV": 5.21, "electron_affinity_hse06_eV": 1.32, "gap_at_face_eV": 1.92, "filled_surface_states_above_valence_top_eV": 0.5, "empty_surface_states_below_conduction_bottom_eV": 1.83, "tensile_surface_stress_averaged_over_directions_N_per_m": 0.6, "outer_atoms_move_out_from_slab_middle_A": {"O": {"least": 0.0, "greatest": 0.12}}, "moment_within_spheres_of_topmost_atoms_μB": {"Mo": 1.72}, "their_moment_within_spheres_in_the_crystal_μB": {"Mo": 1.78}}, "ground_state": {"method": "r²SCAN+U", "program": "dft", "energy_above_hull_meV_per_atom": 0, "magnetic_order": "ferrimagnetic", "kind_of_order_is_decided_in_this_method": false}, "notes_on_the_results": {"notes": ["Those differ slightly, which adds to the error of any difference between the runs, and can by itself fail a check.", "Relaxing moves Ba atoms by up to 1.6 Å, so the values are of a face that has rearranged, and may no longer end as it was cut.", "The surface stress isn't converged with thickness: a thinner slab gives 0.4 N/m.", "The remaining notes are on the crystal's structure and ground state.", "The magnetic order is undecided, since the lowest states are too close to rank with confidence.", "The gap depends on the order: in r²SCAN+U and on the same k-points, another state, with opposed spins and no net moment, has a gap that is 0.08 eV wider."]}, "run_times": {"this_property": ["The learned potential PET-OMat, first guess at the structure, which DFT may not use (42 atoms): 14 s on 4 vCPUs (AMD EPYC).", "The learned potential PET-OMat, screening and relaxations of candidate slabs, 6 runs: from 11 s (at most 96 atoms) to 9.6 min (at most 96 atoms, 7 faces) on 16 vCPUs, summing to 29 min.", "r²SCAN+U relaxation in a fixed cell, 5 runs (spin-polarised, cell with vacuum): from 2.5 min (84 atoms, 4 k-points, 8 steps) to 15 min (126 atoms, 6 k-points, 10 steps) on 16 vCPUs (AMD EPYC), summing to 41 min.", "r²SCAN+U single point, 20 runs (spin-polarised): from 16 s (42 atoms, 20 k-points) to 51 min (126 atoms, 36 k-points, cell with vacuum) on 16 vCPUs (AMD EPYC), summing to 2.7 h.", "r²SCAN+U single point, 2 runs (210 atoms, 25 k-points, spin-polarised, cell with vacuum): 30 to 32 min each on 32 vCPUs (AMD EPYC).", "r²SCAN+U single point with band energies, 4 runs (spin-polarised): from 18 s (42 atoms, 12 k-points, bands at 1 k-point) to 20 min (126 atoms, 30 k-points, bands at 14 k-points, cell with vacuum) on 16 vCPUs (AMD EPYC), summing to 28 min.", "HSE06 single point, 3 runs (spin-polarised): from 59 s (42 atoms, 12 k-points) to 8.6 min (84 atoms, 4 k-points, cell with vacuum) on 16 vCPUs (AMD EPYC), summing to 16 min.", "PBEsol+U single point (42 atoms, 9 k-points, spin-polarised): 22 s on 4 vCPUs (AMD EPYC).", "HSE06 single point (42 atoms, 12 k-points, spin-polarised): 22 min on 16 vCPUs (Intel Xeon).", "Together these used 113 vCPU-hours.", "These runs were for 5 cuts of its faces together."]}}